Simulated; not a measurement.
{"material": "amorphous Hf₇₈Al₂₂ oxide", "nominal_atomic_percent": {"Al": 7.61, "Hf": 26.99, "O": 65.4}, "how_its_cells_were_made": "The learned potential PET-MAD-S 1.6 cooled 6 melts of about 103 atoms (starting temperature 4100 to 4500 K) at 90 to 99 K/ps, with its pressure corrected to DFT's, to 45% of their starting temperature, and then to 300 K in a few ps. VASP, in r²SCAN+rVV10 without spin, then relaxed each glass's atoms and volume at 0 K. Springs kept the hot anions from pairing. So fast a quench leaves more disorder than a real glass has, and the composition may really crystallise or unmix.", "cell": "Number 3 of 6. One cell's values scatter about the glass's.", "atoms_in_the_cell": {"Al": 8, "Hf": 28, "O": 68}, "structure": {"method": "A learned potential's quench, last relaxed in r²SCAN+rVV10 by our DFT code.", "cubic_cell_side_angstrom": 10.531, "positions_angstrom": {"Al": [[10.5, 0.0, 6.65], [1.82, 3.62, 2.53], [2.72, 5.35, 7.82], [7.36, 0.24, 2.41], [6.07, 5.54, 3.3], [1.39, 7.58, 9.71], [5.98, 4.02, 0.66], [6.72, 1.36, 9.83]], "Hf": [[3.31, 1.83, 7.45], [8.11, 5.11, 6.23], [7.27, 7.43, 0.39], [5.97, 2.78, 4.16], [1.62, 4.05, 10.19], [2.6, 9.07, 2.05], [6.61, 7.8, 7.58], [2.79, 8.78, 7.18], [1.29, 4.28, 5.46], [3.83, 6.28, 4.51], [5.88, 3.87, 8.02], [6.98, 1.08, 6.63], [3.98, 6.2, 0.63], [9.56, 1.97, 4.39], [10.01, 7.73, 5.99], [4.91, 9.79, 4.93], [4.68, 9.27, 9.85], [2.21, 1.03, 4.32], [9.03, 9.86, 9.39], [9.91, 9.14, 2.16], [8.69, 5.02, 2.36], [1.49, 0.48, 9.71], [7.56, 7.96, 3.82], [0.94, 6.4, 2.88], [9.31, 5.52, 9.22], [4.21, 1.48, 1.49], [9.73, 1.84, 0.99], [10.1, 2.74, 7.89]], "O": [[3.23, 10.29, 8.57], [1.18, 4.17, 7.75], [5.2, 1.31, 5.26], [5.75, 5.6, 10.42], [8.34, 5.48, 0.45], [6.32, 5.71, 7.19], [7.79, 6.86, 8.94], [2.7, 7.49, 3.29], [0.02, 10.5, 0.7], [8.45, 4.01, 8.03], [4.52, 5.86, 2.49], [7.9, 0.86, 0.58], [2.96, 0.01, 0.64], [6.67, 3.12, 9.85], [5.98, 1.44, 2.48], [8.98, 2.97, 2.49], [6.79, 9.0, 9.41], [9.17, 0.56, 2.77], [5.25, 8.05, 0.81], [0.15, 4.71, 2.31], [3.17, 2.36, 2.99], [0.57, 6.04, 9.95], [0.38, 6.28, 4.88], [1.09, 1.07, 7.6], [3.17, 0.09, 5.97], [7.79, 9.05, 1.94], [6.61, 4.07, 2.3], [7.6, 1.69, 4.61], [3.83, 8.15, 5.61], [7.11, 6.61, 2.3], [0.79, 9.18, 9.19], [6.78, 3.29, 6.28], [2.08, 7.11, 8.07], [4.42, 3.24, 0.74], [7.92, 7.32, 5.89], [9.15, 8.31, 0.12], [2.45, 2.31, 9.3], [10.01, 1.24, 9.38], [3.97, 3.87, 7.63], [9.84, 3.67, 5.77], [6.29, 9.66, 6.52], [5.76, 7.12, 4.38], [0.95, 7.97, 1.48], [1.22, 2.53, 1.1], [2.8, 5.59, 6.1], [9.14, 1.35, 6.6], [2.27, 4.91, 3.79], [9.49, 7.0, 2.73], [2.95, 7.95, 0.03], [3.8, 10.31, 3.25], [10.13, 3.61, 9.88], [0.36, 0.65, 5.05], [1.24, 10.1, 2.99], [0.99, 9.02, 6.32], [5.32, 0.56, 10.48], [5.4, 1.76, 7.89], [9.4, 8.82, 4.35], [2.47, 2.6, 5.78], [2.32, 5.02, 1.32], [7.79, 5.11, 4.25], [4.69, 8.06, 8.19], [3.14, 5.26, 9.52], [9.66, 6.13, 7.24], [7.64, 0.73, 8.51], [0.88, 2.76, 3.85], [6.61, 9.78, 3.85], [5.11, 4.56, 4.52], [9.29, 9.33, 7.45]]}}, "density": {"method": "The volume that VASP's r²SCAN+rVV10 gave after the learned potential's quench.", "known_error": "It was 4% from the measured density (root mean square) in 45 oxide glasses and dense films.", "g_per_cm3": 8.96}, "thermal_conductivity": {"method": "Calculated by the harmonic theory of Allen and Feldman, in r²SCAN+rVV10 without spin, by our plane-wave PAW DFT code. That relaxed the cell's atoms again at its volume, to 0.003 eV/Å, and found its force constants by perturbation theory, at 500 eV and Γ. They were interpolated to 4×4×4 wavevectors, with the long-ranged forces of the Born charges. A mode's diffusivity sums its couplings to the others by the heat flux, and we gave that sum's delta function a Gaussian's standard deviation of 1.2 meV, which is four spacings of the lower half of the modes. The modes have Bose–Einstein statistics, and the structure is frozen at every temperature. Anharmonicity, the long free paths of sound waves, any electrons' heat and a film's interfaces are left out.", "known_error": "It usually reads low, and it failed its check on films. For about 55 bulk oxide glasses at room temperature, it gave a median 0.8 of the measured value, and 0.65 to 1.1 for eight in ten. About a quarter of those were measured as diffusivities, which we multiplied by our own heat capacities. For 19 oxide and nitride films the median was 0.8 too, but that range was 0.5 to 1.6, and it predicted the changes between one laboratory's films no better than assuming none. In–Zn and In–Ga–Zn oxides read 0.45 to 0.75, and no oxide of Hf or Zr could be checked. Other temperatures are nearly unchecked, and the cold values can be much lower still, as Si₃N₄'s was at 100 K.", "at_300_k_w_per_m_k": 0.933, "along_x_y_and_z_at_300_k_w_per_m_k": [0.922, 0.914, 0.962], "by_temperature_w_per_m_k": {"100 K": 0.42, "150 K": 0.603, "200 K": 0.747, "250 K": 0.855, "300 K": 0.933, "400 K": 1.03, "500 K": 1.09, "600 K": 1.12}}, "dielectric_response": {"method": "Perturbation theory in r²SCAN+rVV10 by our DFT code, on a shifted 2×2×2 mesh, with the ions' part from the harmonic modes at Γ. One soft mode can dominate that part in a cell.", "known_error": "These weren't themselves checked against measurements. In 356 oxide cells both constants were a median 2% above those of a method in VASP, whose static constant erred by about 25% against measured oxides. That one was 1.6 to 1.8 times too high for five of nine films with much La or Zr, and only 0.4 to 0.6 of the four highest measured constants, those of Nb₂O₅, SrTa₂O₆, LaLuO₃ and a bismuth borate.", "electronic_dielectric_constant": 4.32, "static_dielectric_constant": 19.9, "mean_born_charges_e": {"Al": 3.11, "Hf": 4.94, "O": -2.4}}, "run_times": ["r²SCAN+rVV10 relaxation, perturbation theory with a field and Allen–Feldman sums in our DFT code (104 atoms): 720 s on 16 vCPUs (AMD EPYC)."]}